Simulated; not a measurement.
{"property": "XPS core-level shifts at a defect", "host": "hafnon, HfSiO₄", "formula": "HfSiO4", "space_group": "I4_1/amd", "defect": "Si on a site of Hf next to a vacancy of O", "symbol": "Si_Hf–v_O(-2)", "charge": -2, "series": ["Core-level shifts of the host's atoms around native defects in hafnon, HfSiO₄"], "method": "Every value is calculated by DFT, and not measured, in the plane-wave PAW program VASP 6.6.1. The cell has 180 sites, on a lattice from r²SCAN in our DFT code, with one mean-value k-point, a cutoff of 410 eV and the PAW files Hf_sv_GW, O and Si_GW. The start is the lowest state of this charge in an earlier search of many sites, shapes and spins, in r²SCAN and HSE06. Its relaxation is in the meta-GGA r²SCAN, as a closed shell. That state's bonds, charges and core levels are used to choose at most three atoms, within 5.5 Å of the defect. On that structure, r²SCAN, the screened hybrid HSE06 and the GGA PBEsol give each one's binding energy as the difference of two total energies (ΔSCF), without and with a whole core hole. Its electron leaves the cell, the valence electrons relax, and the atoms and the other core electrons are held. The hole has no spin, and there is no spin–orbit coupling. Such an energy holds a constant of the PAW file, so only its shift is given, from a reference in the same supercell. Our own code aligns each cell with the perfect one by its far atoms' core levels, and takes out the potential of a charged defect's images, as Kumagai and Oba's point charges (Phys. Rev. B 89, 195205) in the crystal's calculated static permittivity. Bader charges are from critic2, with the smooth valence density summed in the whole density's basins, so they can differ from all-electron ones. The warm-ups start from neutral atoms' density, which in a charged cell draws a harmless warning from VASP's mixer (BRMIX).", "definitions": "A positive shift is to a higher binding energy. It's that between two peaks of one sample, with one Fermi level, in the limit of few defects. A defect that moves the Fermi level also moves all the peaks together, which isn't counted. A charged defect's own potential is counted, with no screening by free carriers or by a nearby defect of the other sign. The initial-state part is from the Kohn–Sham core level in the ground state, and the screening part is the rest, which is negative where the electrons screen the hole better than at the reference. The final state is the one that an SCF with a closed shell reached, and there are no satellites, widths or intensities. Few atoms lie beside a dilute defect, so a shift doesn't show that its peak could be seen. A small v is a vacancy.", "lab_check": "This method missed its lab check, whose mark was a mean miss of 25%. On 36 shifts of a host's atom with one or two known bonds changed, r²SCAN's mean miss was 0.63 eV, or 56% of the measured shifts' mean size (59% in HSE06 and 52% in PBEsol). Of the 34 that were measured at 0.3 eV or more, it gave 33 the right sign and 1 almost no shift, but it gave the smaller shift of Si–H in silicon the wrong sign. All are lines of O, C, Si, Ge or As, so no metal's line was checked, and none was measured at a lone defect in a bulk crystal. They are of the same bond at a surface, at an interface or in a film, where its strain, screening and charge differ. Our shift was too large in 13 of the 14 where our defect was charged (mostly O–H), and too small in 15 of the 22 where it was neutral. On 6 shifts between two forms of a guest, mostly in heavily doped or implanted samples, r²SCAN's mean miss was 2.55 eV (89%), with every sign right. Most of that miss is from two shifts in SiO₂ between forms of opposite charge, which it made about 2.5 times too large.", "known_error": "In our tests in r²SCAN, a cell about twice as large moved 35 shifts at 16 charged defects by a mean 0.02 eV (1.5% of their mean size) and at most 0.08, and 12 shifts at 6 neutral ones by a mean 0.04 eV (6%) and at most 0.15, at a deep defect in silicon. A cutoff of 600 eV with harder PAW files for the light elements moved 20 shifts by a mean 0.01 eV (0.7%). Like atoms' core levels in the perfect cells differ by up to 0.04 eV, and mostly by under 0.01, so a shift of under 0.1 eV means little. Searching 61 defects again, with three times the random moves, found a lower state at 7 of their 183 stable charges (4%).", "notes": ["In our tests on a few gas molecules, the frozen core of this PAW file for Si made Si 2p shifts about 10% larger than all-electron ΔSCF's in PySCF with bonds to F or Cl, and about 20% with bonds to O.", "In our tests on a few gas molecules, this PAW file for Hf, with its frozen core, made Hf 4f shifts from the HfO₂ molecule's line about 0.3 eV (19%) larger than all-electron ΔSCF's in PySCF."], "lines": [{"line": "Si 2p", "atom": "Si1", "which": "part of the defect itself, on no site of Si's own or sharing one", "neighbours_in_r²SCAN": "3 O at 1.89 to 2.02 Å", "Bader_charge_in_r²SCAN_e": 1.71, "against": "the line of Si in the perfect crystal", "shift_eV": {"r²SCAN": -1.69, "HSE06": -1.46, "PBEsol": -1.44}, "agreement_between_methods": "The three methods agree on the sign. They span 0.25 eV, or 16% of their mean size.", "parts_in_r²SCAN_eV": {"initial_state": -1.67, "screening": -0.02}, "alignment_and_images_included_in_r²SCAN_eV": -0.61, "reference_sites_in_r²SCAN": [{"neighbours": "4 O at 1.62 Å", "Bader_charge_e": 3.19}]}, {"line": "O 1s", "atom": "O3", "which": "the O whose bonds the defect changes most, or one of several such, which is on or near a site of its own, 1.9 Å from the nearest part of the defect", "neighbours_in_r²SCAN": "2 Si at 1.63 to 1.89 Å and 1 Hf at 2.23 Å", "Bader_charge_in_r²SCAN_e": -1.59, "against": "the line of O in the perfect crystal", "shift_eV": {"r²SCAN": -0.49, "HSE06": -0.53, "PBEsol": -0.5}, "agreement_between_methods": "The three methods agree on the sign. They span 0.04 eV, or 8% of their mean size.", "parts_in_r²SCAN_eV": {"initial_state": -0.38, "screening": -0.11}, "alignment_and_images_included_in_r²SCAN_eV": -0.6, "reference_sites_in_r²SCAN": [{"neighbours": "1 Si at 1.62 Å and 2 Hf at 2.12 to 2.26 Å", "Bader_charge_e": -1.48}]}, {"line": "Hf 4f", "atom": "Hf6", "which": "the Hf whose bonds the defect changes most, or one of several such, which is on or near a site of its own, 2.2 Å from the nearest part of the defect", "neighbours_in_r²SCAN": "7 O at 2.03 to 2.34 Å", "Bader_charge_in_r²SCAN_e": 2.61, "against": "the line of Hf in the perfect crystal", "shift_eV": {"r²SCAN": -1.28, "HSE06": -1.27, "PBEsol": -1.17}, "agreement_between_methods": "The three methods agree on the sign. They span 0.11 eV, or 9% of their mean size.", "parts_in_r²SCAN_eV": {"initial_state": -0.9, "screening": -0.38}, "alignment_and_images_included_in_r²SCAN_eV": -0.59, "reference_sites_in_r²SCAN": [{"neighbours": "8 O at 2.12 to 2.26 Å", "Bader_charge_e": 2.74}]}], "structure_in_r²SCAN": {"shape": "One Si lies 0.37 Å from an 8-fold site of Hf, with 3 O at 1.89 to 2.02 Å. A 3-fold site of O is empty, 2.41 Å from the Si.", "largest_force_eV_per_Å": 0.03, "triplet_above_the_closed_shell_at_this_structure_and_k_point_eV": 2.68, "nearest_and_most_shifted_atoms": {"columns": "atom, x, y and z (Å from the defect's middle), Bader charge (e), and initial-state shift (eV; Hf 4f, O 1s and Si 2p) from its own site in the perfect crystal, or for one of the defect's own atoms from its reference", "rows": ["Si1 -1.167 -0.121 -0.268 +1.71 -1.67", "Si2 2.225 0.125 1.195 +1.88 -1.61", "O3 -1.084 -1.990 -0.537 -1.59 -0.38", "O4 -2.998 0.001 0.209 -1.58 -0.25", "O5 -2.080 0.049 -2.062 -1.56 -0.37", "Hf6 2.400 0.126 -1.605 +2.61 -0.90", "O7 -0.979 -1.207 1.956 -1.49 -1.18", "O8 -0.977 2.345 -0.517 -1.48 -1.64", "O9 3.656 0.125 0.303 -1.48 -0.97", "O10 0.475 0.095 -2.239 -1.49 -1.26", "O11 2.371 -1.079 2.402 -1.46 -0.86", "O12 2.369 1.325 2.407 -1.46 -0.84", "O13 -0.949 1.467 2.004 -1.48 -1.49", "O14 2.382 -1.954 -1.228 -1.49 -0.46", "O15 2.379 2.203 -1.231 -1.49 -0.47", "Si16 -0.842 0.120 -3.132 +3.19 -0.65", "Si17 -0.923 0.123 2.848 +3.19 -1.01", "Hf18 -0.914 3.340 1.314 +2.72 -0.97"]}, "primitive_cell_Å": ["3.2906 3.2906 2.9854", "-3.2906 -3.2906 2.9854", "3.2906 -3.2906 -2.9854"], "supercell_matrix": [[3, 1, 1], [-1, 0, 2], [-2, -3, -2]], "nearest_image_Å": 13.7}, "run_times": ["r²SCAN relaxation in VASP, with core levels and a triplet's single point (179 atoms): 1,204 s on 16 vCPUs (Intel Xeon).", "r²SCAN relaxation of the perfect cell in VASP, with core levels (180 atoms): 632 s on 16 vCPUs (AMD EPYC).", "r²SCAN single point in VASP, and its Bader charges in critic2, 2 runs (179 to 180 atoms): 389 to 431 s each on 16 vCPUs (AMD EPYC, Intel Xeon).", "r²SCAN single points without a core hole and with each, in VASP, from a semilocal warm-up, 4 runs (179 to 180 atoms): 908 to 1,181 s each on 16 vCPUs (AMD EPYC).", "HSE06 single point without a core hole, in VASP, from a semilocal warm-up, 2 runs (179 to 180 atoms): 2,858 to 2,907 s each on 16 vCPUs (AMD EPYC).", "HSE06 single point with a core hole, in VASP, from a semilocal warm-up, 6 runs (179 to 180 atoms): 1,962 to 2,689 s each on 16 vCPUs (AMD EPYC).", "PBEsol single points without a core hole and with each, in VASP, from a semilocal warm-up, 4 runs (179 to 180 atoms): 298 to 945 s each on 16 vCPUs (AMD EPYC, Intel Xeon).", "PBEsol single point without a core hole, in VASP, from a semilocal warm-up (180 atoms): 259 s on 16 vCPUs (AMD EPYC)."]}